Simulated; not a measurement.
{"formula": "Cs2InPuCl6", "space_group": "P2_1/c", "property": "magnetic ground state among collinear orders", "method": {"name": "r²SCAN+U (U = 1 eV on Pu)", "program": "dft", "known_error": "Our tests don't give its error for the magnetic order of a compound of Np or Pu, and it can choose the wrong order, or give one to a crystal that really has none."}, "notes": ["The moments are spins alone, and a site's is that within a sphere whose radius is about 0.4 of its atom's shortest bond.", "The values with spin–orbit coupling rest on a further run, with no atom moved and the spins started along c. All the others leave it out. A small change in an actinide's spin doesn't show that the coupling matters little.", "The moments on plutonium are the spins alone, without the orbital moment, which opposes the spin and is usually as large or larger. The real moments on plutonium, and their order, may be quite different, or they may vanish. With five 5f electrons plutonium's real moment is about 1 μB at most, and with six it is zero, so a larger spin here doesn't mean a larger real moment.", "With spin–orbit coupling a gap in r²SCAN+U is usually too narrow, so it needn't be nearer the real one than the gap without."], "caution": "Some of these results are doubtful; see the notes after them.", "structure": {"cell": {"a": 7.795, "b": 8.288, "c": 13.67, "beta": 123.86}, "sites": [["Cs", "4e", 0.2292, 0.0643, 0.7508], ["In", "2a", 0, 0, 0], ["Pu", "2d", 0.5, 0, 0.5], ["Cl", "4e", 0.1729, 0.1823, 0.4612], ["Cl", "4e", 0.2801, 0.723, 0.459], ["Cl", "4e", 0.3444, 0.0209, 0.2662]], "relaxed_in": "r²SCAN+U (U = 1 eV on Pu)", "starting_structure": "a calculated one from the Alexandria database"}, "values": {"magnetic_order": "ferromagnetic", "kind_of_order_is_decided_in_this_method": false, "net_moment_μB_per_formula_unit": 5.0, "magnetisation_T": 0.16, "site_moments_μB": {"Pu": 4.72}, "with_spin_orbit": {"sizes_of_spin_moments_μB": {"Pu": 4.55}, "net_spin_moment_μB_per_formula_unit": 4.85}, "without_it_on_the_same_k_points": {"sizes_of_spin_moments_μB": {"Pu": 4.72}, "net_spin_moment_μB_per_formula_unit": 5.0}, "list_of_orders": [{"order": "spins opposed in all of the Pu–Pu pairs at 7.80 Å and none at 7.99 Å", "energy_meV_per_magnetic_atom": -0.2}, {"order": "spins opposed in all of the Pu–Pu pairs at 7.80 Å and all at 7.99 Å", "energy_meV_per_magnetic_atom": -0.1}, {"order": "spins opposed in none of the Pu–Pu pairs at 7.80 Å and half at 7.99 Å", "energy_meV_per_magnetic_atom": 0.0}, {"order": "spins opposed in none of the Pu–Pu pairs at 7.80 Å and all at 7.99 Å", "energy_meV_per_magnetic_atom": 0.0}, {"order": "parallel spins", "energy_meV_per_magnetic_atom": 0}]}, "ground_state": {"method": "r²SCAN+U", "program": "dft", "energy_above_hull_meV_per_atom": 12}, "notes_on_the_results": {"notes": ["By their coarse meshes of k-points, the list's energies can be several meV off.", "The magnetic order is undecided, since the lowest states are too close to rank with confidence. One of them has opposed spins and no net moment, and the values are for another. The spins lie 7.8 Å or more apart and hardly couple, so they would be paramagnetic at all but the lowest temperatures.", "This is the lowest state found from six collinear starts. The list's distances and energies, per Pu, are from rougher runs with fewer k-points, on the structure relaxed from parallel spins. The differences below zero are too small for those runs to tell, and the lowest had no final run. The gap depends on the order: in r²SCAN+U and on the same k-points, another state, with opposed spins and no net moment, has a gap that is 0.10 eV wider. In the rougher runs, an opposed order at −0.1 meV per Pu has a gap in r²SCAN+U that is 0.18 eV wider than parallel spins'. The list leaves out further states, from 0.0 up.", "The electrons with a U may settle in several states, and this is the lowest that a search found in this cell."]}}